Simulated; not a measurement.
{"material": "amorphous SiO₂/largely crystalline HfO₂ with an oxide layer of 75% La and 25% Ga", "family": "dipole layers between amorphous silica and largely crystalline hafnia", "design": {"dopant": "La", "codopant": "Ga", "share": 25}, "added_cations_1e14_per_cm2": {"Ga": 1.81, "La": 5.44}, "method": "Learned potentials made this structure. NEP89 quenched the two films, and PET-MAD relaxed them, and then, with every mass set to 25 u, melted the middle of the stack at 5000 K, held it at 3200 K for 4.5 ps, cooled it to 1400 K in 9 ps and then to 100 K, and relaxed it. r²SCAN at 500 eV (PAW, Γ point, dipole correction) then relaxed it for up to 12 steps, towards 0.12 eV/Å. Atoms tagged 0 stayed where the potentials put them, and those tagged 2 moved as one body. The undoped stacks' and crystalline oxides' values were calculated beforehand in the DFT code, with the same PAW files. A threshold shift is the vacuum step of a blank, which is the same stack with a layer of HfO₂, less this stack's.", "check_against_measurements": "This method missed its check: for six elements, differences between mean shifts were 0.32 V off, where 0.25 was allowed and predicting no change gives 0.44. That supports a large change's direction, and not its size. The other quantities are unchecked. No measured shift was compared for Ga.", "limits": "There is no silicon channel, gate metal or fixed charge, and the layer was put at the interface by hand. The potentials have no explicit long-range electrostatics. PET-MAD's energies favour large dipoles more than r²SCAN's do, so it probably exaggerates differences between layers. The slab's free faces can set its gap. The melt's height is fixed by an assumed volume for each oxide, which the added thickness mostly repeats.", "note": "This is one small glass. Its step scatters from glass to glass by 0.6 to 1.2 V, depending on the layer, so only the mean of many is a prediction. A state's shares are as the DFT code divides it among the atoms, and another division would give other shares.", "zero_of_the_shifts": "The blank only adds HfO₂ to HfO₂, which should shift nothing, yet its vacuum step lies 0.26 ± 0.05 V from that of the stack with no layer, for an unknown cause. So the zero of these shifts is unsure by about that much, and those from the blank were mostly more negative than the measured ones.", "threshold_shift_of_all_cells_V": {"mean": -0.557, "standard_error": 0.062, "cells": 128, "mean_from_the_stack_with_no_layer": -0.292}, "r2SCAN": {"vacuum_step_hafnia_less_silica_eV": -1.356, "slab_gap_eV": 4.404, "highest_filled_state_shares": {"O": 0.95, "Si": 0.0, "Hf": 0.05, "La": 0.0, "Ga": 0.0}, "lowest_empty_state_shares": {"O": 0.44, "Si": 0.02, "Hf": 0.2, "La": 0.32, "Ga": 0.03}, "threshold_shift_V": -0.137, "largest_force_left_eV_per_angstrom": 0.403, "dopants": {"Ga": {"effective_coordination_number": 4.25, "oxygen_bond_angstrom": 1.884, "share_of_its_oxygens_on_Si": 0.33, "share_of_its_oxygens_on_Hf": 0.44}, "La": {"effective_coordination_number": 5.4, "oxygen_bond_angstrom": 2.439, "share_of_its_oxygens_on_Si": 0.33, "share_of_its_oxygens_on_Hf": 0.74}}, "Si_O_Si_bridges": 42, "oxygens_on_one_Si": 12, "O_O_bonds": 0}, "HSE06_on_that_structure": {"vacuum_step_hafnia_less_silica_eV": -1.479, "slab_gap_eV": 5.57}, "structure_from_the_learned_potentials": {"cell_angstrom": [10.5, 10.5, 29.0], "elements": "O Si Si O O Si Si O O Si O O Si O O O O O Si O O O O O O O O O Si O O Si O O O Si Si O O O Si O O O Si O O Si O O Si Si Si O Si O O O O Si O O Si Si Si O Si Si O O O O Hf Hf O Hf Hf O O O Hf Hf O O O O O O O O O O Hf O O O Hf Hf Hf O O O O O O Hf O Hf O O O O O O O O O Hf Hf Hf O O O Hf O O O Hf O O Hf Hf Hf O O Hf O O Hf O O Hf O Hf O O La O O O O La O O Ga Ga O La O O La O La La", "tags": "10001011111010010011000010101010111011110000100001011100011010100010011012111211221212221212222112122111222112121122222121111112121121222211112211111111111111111111", "positions_angstrom": [[10.218, 0.279, 9.546], [2.773, 7.508, 5.917], [5.548, 6.995, 6.721], [3.584, 1.217, 7.662], [2.757, 0.726, 10.108], [3.217, 6.475, 8.427], [10.394, 5.223, 10.443], [3.064, 2.606, 11.894], [4.887, 9.978, 9.39], [6.254, 9.767, 10.252], [8.386, 2.487, 8.958], [2.497, 7.604, 7.516], [2.467, 1.169, 11.632], [8.548, 8.969, 5.759], [0.393, 4.509, 6.495], [7.271, 7.208, 13.682], [6.854, 7.806, 7.233], [10.115, 5.268, 8.858], [4.057, 0.854, 9.143], [1.135, 8.068, 12.697], [9.142, 8.653, 8.329], [6.147, 5.694, 5.959], [2.276, 0.732, 5.529], [8.913, 0.657, 7.296], [1.401, 4.7, 10.736], [10.33, 0.14, 5.152], [0.814, 0.964, 11.878], [8.212, 4.478, 7.203], [7.537, 6.26, 14.987], [4.796, 1.503, 5.379], [9.341, 4.096, 11.004], [2.027, 4.667, 6.449], [3.001, 6.572, 10.038], [8.699, 1.602, 11.34], [5.071, 2.014, 9.619], [0.05, 9.358, 8.75], [5.434, 3.575, 9.456], [3.106, 0.148, 12.769], [6.418, 8.198, 10.654], [9.616, 9.458, 11.715], [6.69, 4.342, 6.66], [7.545, 0.778, 5.036], [4.416, 7.71, 5.765], [2.776, 3.269, 6.039], [9.914, 0.47, 11.11], [5.593, 3.934, 7.802], [2.401, 5.958, 5.481], [9.656, 5.201, 7.311], [9.346, 6.672, 6.7], [10.363, 7.876, 18.1], [8.824, 0.057, 5.764], [2.984, 5.152, 10.898], [0.178, 8.135, 11.428], [0.775, 8.492, 9.918], [1.202, 10.078, 5.857], [2.55, 5.073, 7.937], [4.798, 6.534, 8.081], [10.033, 6.633, 11.182], [4.228, 4.4, 10.122], [6.364, 1.635, 5.792], [6.777, 3.65, 10.473], [6.475, 1.238, 7.375], [8.29, 2.997, 10.484], [3.366, 1.736, 6.146], [7.773, 1.135, 8.358], [0.888, 9.844, 7.447], [3.852, 9.549, 13.726], [8.456, 7.984, 7.025], [6.737, 3.186, 5.548], [4.184, 8.122, 12.916], [7.438, 0.019, 9.463], [1.851, 8.677, 5.263], [4.445, 3.48, 19.79], [4.506, 2.242, 23.539], [7.671, 1.695, 19.248], [8.111, 3.578, 19.863], [0.987, 9.081, 19.515], [2.755, 1.093, 23.963], [2.55, 2.328, 19.756], [2.455, 7.654, 19.585], [2.753, 10.159, 22.435], [6.259, 10.157, 22.434], [8.592, 7.059, 15.976], [4.506, 3.494, 21.957], [9.721, 9.904, 20.275], [6.258, 8.785, 23.904], [9.756, 8.784, 23.915], [8.017, 8.746, 21.952], [4.892, 1.991, 18.647], [2.754, 6.346, 23.964], [6.28, 4.352, 20.274], [4.506, 0.77, 22.148], [9.754, 4.904, 22.44], [8.006, 6.022, 22.144], [6.257, 1.092, 23.962], [2.804, 10.087, 20.286], [8.759, 2.089, 17.342], [4.506, 7.492, 23.536], [1.865, 3.566, 16.054], [0.998, 8.746, 21.952], [8.008, 3.496, 21.955], [9.147, 0.198, 17.743], [1.827, 2.583, 14.304], [2.757, 2.004, 16.809], [1.005, 0.773, 22.146], [2.752, 4.905, 22.442], [4.504, 6.019, 22.149], [1.048, 3.64, 19.823], [4.871, 7.186, 18.736], [6.257, 3.534, 23.91], [7.382, 8.921, 17.88], [8.008, 0.773, 22.143], [2.866, 9.228, 14.935], [6.13, 6.095, 15.779], [1.005, 3.495, 21.96], [2.752, 8.785, 23.903], [6.256, 6.344, 23.962], [8.008, 2.24, 23.537], [6.256, 4.906, 22.439], [3.129, 0.883, 18.412], [4.507, 8.744, 21.952], [4.341, 9.764, 18.097], [2.795, 4.855, 20.278], [7.905, 10.205, 19.43], [10.256, 3.012, 16.325], [9.744, 4.825, 20.268], [8.139, 4.764, 14.762], [8.007, 7.492, 23.535], [3.083, 6.911, 16.598], [9.752, 3.532, 23.913], [6.133, 8.41, 12.612], [9.132, 8.884, 16.839], [1.002, 7.493, 23.536], [1.437, 4.719, 17.986], [9.753, 6.34, 23.964], [9.756, 10.154, 22.437], [9.756, 1.089, 23.964], [1.003, 6.021, 22.148], [4.387, 8.766, 19.853], [0.513, 5.1, 15.073], [10.034, 2.677, 18.993], [3.09, 6.131, 18.414], [2.756, 3.535, 23.915], [1.005, 2.239, 23.542], [5.21, 2.825, 14.036], [4.325, 4.564, 18.098], [5.588, 3.746, 16.302], [3.266, 5.204, 12.505], [6.273, 10.339, 11.813], [9.317, 2.155, 13.912], [9.594, 9.777, 15.166], [0.814, 0.457, 14.46], [7.984, 4.07, 17.875], [5.426, 9.819, 14.217], [9.724, 3.772, 14.59], [3.492, 3.443, 13.503], [1.431, 10.278, 18.073], [2.295, 6.696, 14.262], [3.383, 4.536, 15.158], [7.235, 1.987, 16.04], [7.028, 1.459, 13.776], [6.128, 9.844, 20.309], [5.129, 8.203, 16.613], [9.79, 5.531, 17.406]]}, "structure_after_r2SCAN": {"cell_angstrom": [10.5, 10.5, 29.0], "elements": "O Si Si O O Si Si O O Si O O Si O O O O O Si O O O O O O O O O Si O O Si O O O Si Si O O O Si O O O Si O O Si O O Si Si Si O Si O O O O Si O O Si Si Si O Si Si O O O O Hf Hf O Hf Hf O O O Hf Hf O O O O O O O O O O Hf O O O Hf Hf Hf O O O O O O Hf O Hf O O O O O O O O O Hf Hf Hf O O O Hf O O O Hf O O Hf Hf Hf O O Hf O O Hf O O Hf O Hf O O La O O O O La O O Ga Ga O La O O La O La La", "tags": "10001011111010010011000010101010111011110000100001011100011010100010011012111211221212221212222112122111222112121122222121111112121121222211112211111111111111111111", "positions_angstrom": [[10.2, 0.274, 9.53], [2.773, 7.508, 5.917], [5.548, 6.995, 6.721], [3.584, 1.217, 7.662], [2.678, 0.683, 10.112], [3.217, 6.475, 8.427], [10.351, 5.195, 10.432], [2.715, 2.687, 11.783], [4.822, 9.982, 9.26], [6.166, 9.772, 10.137], [8.328, 2.471, 9.03], [2.497, 7.604, 7.516], [2.265, 1.18, 11.594], [8.548, 8.969, 5.759], [0.393, 4.509, 6.495], [7.163, 7.341, 13.449], [6.854, 7.806, 7.233], [10.115, 5.268, 8.858], [3.98, 0.859, 9.155], [0.969, 8.181, 12.666], [9.142, 8.653, 8.329], [6.147, 5.694, 5.959], [2.276, 0.732, 5.529], [8.913, 0.657, 7.296], [1.37, 4.713, 10.658], [10.33, 0.14, 5.152], [0.667, 0.837, 11.903], [8.212, 4.478, 7.203], [7.045, 6.711, 14.915], [4.796, 1.503, 5.379], [9.344, 4.048, 10.968], [2.027, 4.667, 6.449], [2.989, 6.596, 10.026], [8.631, 1.514, 11.352], [4.976, 2.026, 9.659], [0.05, 9.358, 8.75], [5.404, 3.574, 9.469], [3.0, 0.306, 12.795], [6.312, 8.207, 10.543], [9.408, 9.359, 11.572], [6.69, 4.342, 6.66], [7.545, 0.778, 5.036], [4.416, 7.71, 5.765], [2.776, 3.269, 6.039], [9.802, 0.386, 11.087], [5.593, 3.934, 7.802], [2.401, 5.958, 5.481], [9.656, 5.201, 7.311], [9.346, 6.672, 6.7], [9.606, 7.911, 18.168], [8.824, 0.057, 5.764], [2.928, 5.172, 10.86], [0.044, 8.126, 11.373], [0.742, 8.456, 9.906], [1.202, 10.078, 5.857], [2.55, 5.073, 7.937], [4.798, 6.534, 8.081], [9.975, 6.591, 11.191], [4.214, 4.43, 10.144], [6.364, 1.635, 5.792], [6.713, 3.61, 10.528], [6.475, 1.238, 7.375], [8.238, 2.957, 10.587], [3.366, 1.736, 6.146], [7.773, 1.135, 8.358], [0.888, 9.844, 7.447], [3.697, 9.603, 13.618], [8.456, 7.984, 7.025], [6.737, 3.186, 5.548], [3.937, 8.222, 12.755], [7.407, -0.018, 9.415], [1.851, 8.677, 5.263], [3.583, 3.622, 19.64], [3.641, 2.472, 23.383], [6.867, 2.0, 19.091], [7.236, 3.87, 19.691], [0.162, 9.109, 19.51], [1.89, 1.324, 23.807], [1.599, 2.54, 19.587], [1.74, 7.8, 19.472], [1.888, 10.389, 22.279], [5.394, 10.388, 22.278], [7.965, 7.572, 15.954], [3.641, 3.725, 21.801], [8.894, 10.114, 20.112], [5.393, 9.015, 23.748], [8.891, 9.014, 23.759], [7.152, 8.977, 21.796], [3.908, 2.026, 18.622], [1.889, 6.576, 23.808], [5.403, 4.564, 20.131], [3.641, 1.0, 21.992], [8.888, 5.134, 22.284], [7.14, 6.253, 21.988], [5.392, 1.323, 23.806], [1.906, 10.287, 20.139], [7.993, 2.419, 17.135], [3.64, 7.722, 23.38], [1.084, 3.744, 15.877], [0.133, 8.976, 21.796], [7.143, 3.727, 21.799], [8.358, 0.563, 17.575], [1.277, 2.722, 14.128], [1.629, 1.942, 16.616], [0.14, 1.004, 21.99], [1.888, 5.136, 22.286], [3.64, 6.25, 21.993], [0.221, 3.952, 19.652], [4.202, 7.415, 18.662], [5.392, 3.764, 23.754], [6.775, 9.214, 17.754], [7.143, 1.003, 21.987], [2.752, 9.319, 14.882], [5.506, 6.621, 15.412], [0.14, 3.725, 21.804], [1.887, 9.016, 23.747], [5.391, 6.575, 23.806], [7.143, 2.47, 23.381], [5.391, 5.137, 22.283], [2.144, 1.019, 18.337], [3.642, 8.975, 21.796], [3.418, 9.946, 17.957], [1.994, 5.061, 20.108], [7.093, 10.496, 19.278], [9.48, 3.157, 15.944], [8.898, 5.078, 20.128], [7.604, 5.2, 15.067], [7.142, 7.722, 23.379], [2.516, 7.128, 16.475], [8.886, 3.762, 23.757], [5.907, 8.451, 12.459], [8.779, 9.261, 16.862], [0.137, 7.723, 23.38], [0.718, 4.927, 17.76], [8.888, 6.571, 23.808], [8.891, 10.384, 22.281], [8.891, 1.319, 23.808], [0.138, 6.251, 21.992], [3.57, 8.974, 19.711], [-0.06, 5.293, 14.883], [9.243, 3.074, 18.698], [2.469, 6.328, 18.239], [1.891, 3.765, 23.759], [0.14, 2.47, 23.386], [4.592, 3.061, 13.988], [3.64, 4.699, 17.951], [5.056, 4.2, 16.039], [3.078, 5.281, 12.479], [6.06, 10.368, 11.681], [8.114, 3.12, 13.275], [9.487, 9.926, 15.177], [0.893, 0.472, 14.788], [7.126, 4.374, 17.715], [5.253, 9.84, 14.129], [8.996, 4.185, 14.351], [2.912, 3.551, 13.414], [0.448, 10.224, 17.912], [2.006, 6.783, 14.191], [2.737, 4.637, 15.146], [6.534, 2.306, 15.801], [6.366, 1.788, 13.47], [5.3, 10.084, 20.142], [4.668, 8.572, 16.579], [9.023, 5.781, 17.266]]}, "run_times": ["melt and quench of 2 cells with the learned potential PET-MAD, 64 runs (164 atoms): 2,234 to 7,259 s each on 4 vCPUs (AMD EPYC, Intel Xeon).", "r²SCAN relaxation, 128 runs (164 atoms): 120 to 1,363 s each on 16 vCPUs (AMD EPYC, Intel Xeon).", "HSE06 single point, 4 runs (164 atoms): 431 to 812 s each on 16 vCPUs (AMD EPYC, Intel Xeon)."]}